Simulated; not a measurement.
{"formula": "ZrNiCu", "space_group": "Cmcm", "property": "relaxed structure and formation energy", "method": {"name": "r²SCAN", "program": "dft", "known_error": "On alloys and other crystals with few anions or none in our tests, it missed measured formation enthalpies by 0.05 eV per atom and volumes by 1.5% on average. Its competing phases and elements may have used any of our builds. Put on one zero, their energies agreed within 0.13 meV per atom in nine of ten, but about one magnetic run in fifty ended in another state."}, "notes": ["A learned potential took the relaxation's first steps, and DFT finished it. No distortion of lower symmetry was looked for, except any that an order of spins or orbitals brings, so the crystal may be unstable against one.", "The hull is built from a list of measured and predicted phases of these elements, in the same method. Most of those were relaxed by a learned potential and then loosely by DFT, which in a few left the potential's cell as it was.", "In our tests the cohesive energies of 22 transition metals missed by 0.4 eV per atom on average, and a compound carries its elements' errors in proportion.", "The states at the Fermi level are averaged over about 0.1 eV.", "The formation energy is relative to ω-Zr (lower in r²SCAN than its usual form), ferromagnetic fcc Ni and fcc Cu."], "structure": {"cell": {"a": 4.023, "b": 8.819, "c": 4.981}, "sites": [["Zr", "4c", 0, 0.2975, 0.25], ["Ni", "4c", 0, 0.5978, 0.25], ["Cu", "4a", 0, 0, 0]], "relaxed_in": "r²SCAN", "before_relaxation": {"source": "a guess, made by putting other elements into another crystal's structure, and relaxing or resizing it with learned potentials", "space_group": "Cmcm", "cell": {"a": 4.046, "b": 8.776, "c": 4.974}, "sites": [["Zr", "4c", 0, 0.2974, 0.25], ["Ni", "4c", 0, 0.5999, 0.25], ["Cu", "4a", 0, 0, 0]]}}, "values": {"formation_energy_eV_per_atom": -0.348, "energy_above_hull_meV_per_atom": 0, "cohesive_energy_eV_per_atom": 5.09, "band_gap_eV": 0.0, "states_at_fermi_level_per_eV_per_atom": 0.53, "unenhanced_sommerfeld_coefficient_mJ_per_K2_per_mol_of_atoms": 1.25, "density_g_per_cm3": 8.02, "volume_Å3_per_atom": 14.73, "magnetic_order": "none", "dimensions_of_bonding": 3, "is_polar": false, "nearest_neighbours_Å": {"Cu–Cu": 2.49, "Ni–Cu": 2.52, "Zr–Ni": 2.65}, "neighbours": {"Zr": "5 Ni (1 at 2.65, 2 at 2.66 and 2 at 2.67 Å), 6 Cu (2 at 2.90 and 4 at 2.96 Å) and 4 Zr at 3.31 Å", "Ni": "4 Cu at 2.52 Å and 5 Zr (1 at 2.65, 2 at 2.66 and 2 at 2.67 Å)", "Cu": "2 Cu at 2.49 Å, 4 Ni at 2.52 Å and 6 Zr (2 at 2.90 and 4 at 2.96 Å)"}, "shortest_distances_of_other_pairs_Å": {"Ni–Ni": 3.03}, "lowest_mixture_of_other_formulas": [{"formula": "Zr14Cu51", "space_group": "P-6", "share_of_atoms": 0.425, "formation_energy_eV_per_atom": -0.176, "structure_is_from": "the Materials Project"}, {"formula": "ZrNi", "space_group": "Cmcm", "share_of_atoms": 0.392, "formation_energy_eV_per_atom": -0.456, "structure_is_from": "the Materials Project"}, {"formula": "ZrNi3", "space_group": "P6_3/mmc", "share_of_atoms": 0.183, "formation_energy_eV_per_atom": -0.441, "structure_is_from": "the Materials Project"}], "energy_above_that_mixture_meV_per_atom": -14}, "notes_on_the_results": {"notes": ["Learned potentials relaxed some other structures of this formula and put them higher, and DFT didn't calculate them. The nearest is in space group I4mm, and is estimated to lie about 75 meV per atom higher.", "The relaxed crystal is itself among the listed phases, one built by analogy with a form of ZrCoCu.", "No lower state came from starting with parallel or opposed spins."]}, "run_times": {"relaxation_and_ground_state": ["The learned potential PET-OMat, first guess at the structure, which DFT may not use (6 atoms): 11 s on 4 vCPUs (AMD EPYC).", "r²SCAN single point, 9 runs: from 8 s (6 atoms, 120 k-points, spin-polarised) to 32 s (12 atoms, 192 k-points, spin-polarised, light settings) on 4 vCPUs (AMD EPYC), summing to 2.8 min.", "r²SCAN single point, 2 runs (12 atoms, 192 k-points, spin-polarised, light settings): 13 to 14 s each on 16 vCPUs (AMD EPYC).", "r²SCAN relaxation (6 atoms, 480 k-points, 5 steps): 18 s on 4 vCPUs (AMD EPYC).", "r²SCAN single point with band energies (6 atoms, 480 k-points, bands at 394 k-points): 7 s on 16 vCPUs (AMD EPYC).", "Together these used 22 vCPU-minutes."]}}